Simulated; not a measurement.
{"material": "amorphous Dy₀.₈Mg₀.₂O₁.₄ on InP", "family": "amorphous insulators on silicon, germanium and other cubic channels", "design": {"channel": "InP", "host": "Dy", "guest": "Mg", "share": 0.2, "nitrogen": 0}, "what": "one periodic stack of amorphous Dy₀.₈Mg₀.₂O₁.₄ and InP(001), with two interfaces", "formula": "Dy48In48Mg12O96P40", "method": "A stack is periodic, with two abrupt interfaces on InP(001), and has no native oxide, interlayer, hydrogen or fixed charge. Both of the channel's faces end in In. The insulator has just enough extra anions to take the electrons of the faces' cut bonds. The insulator was melted and quenched between the faces by the learned potential PET-MAD, with every mass set to 25 u, under restraints that keep the channel whole, its back bonds free of anions, the anions apart and the film unpolarised. Then r²SCAN relaxed it for up to about eight steps at one k-point, with the channel's inner planes held, and lined up the two sides by the potentials at their atoms. The insulator's edges are medians over 6 cells of the glass alone, which PET-MAD quenched and r²SCAN relaxed. They are from PBE0 with 1/ε∞ of exact exchange, in one snapshot of PET-MAD's zero-point and 300 K vibrations. The channel's edges are HSE06's at r²SCAN's lattice, with the valence edge raised as spin–orbit coupling raises r²SCAN's. The code is our DFT code, but for the channel's lattice and spin–orbit shift and the glass's ε∞, which are VASP's.", "check_against_measurements": {"summary": "This method failed its check, against internal photoemission from one group on 12 channels and photoemission from seven groups on silicon. Between channels, a change in the insulator's conduction edge over the channel's valence edge was 0.68 eV off (root mean square), where 0.5 was allowed and predicting no change gives 0.70. A change of insulator was 0.69 eV off for electrons, against 0.64, and 0.87 for holes, against 0.92. Without silica, both were about twice as far off as predicting no change. Against internal photoemission, the conduction edges of insulators other than silica lay 0.5 eV too low on silicon, on average, and 0.5 eV too high on germanium. Barriers for holes were 0.7 eV too high on average, and Al₂O₃'s and HfO₂'s on silicon 0.9 to 2.3 eV too high. Nine of the alloy channels weren't compared, SiGe among them. The channel's gap, which the barrier for electrons subtracts, is unchecked, as are the density, the permittivity and the bonds.", "properties": {}}, "known_limit": "Where our DFT code holds a lanthanide's 4f shell in the core, it uses pslibrary's PAW files with an added f projector. That projector was set by agreement with VASP, so a repeat in VASP isn't wholly independent.", "caveats": ["The potential feels no long-range field, and it sets where the ions near the interface end up, and so the interface's dipole. Melting eight pairs again in r²SCAN moved their mean barriers by up to 0.7 eV, and the standard errors leave that out.", "A stack has a gap if r²SCAN gives it over 0.3 eV at its one k-point. The others are averaged in, and the mean is unsound if they are the majority.", "The learned potential treated Dy as Y. DFT has Dy with its 4f shell in the core, so the edges leave out any 4f levels.", "By our own rule, a cell is partly crystallised if its cations' strongest Bragg peak is over half a perfect crystal's. Glassy ones have 0.15 to 0.4 of it, and some lie between.", "The hybrid's gaps of these glasses can miss those of real films by about 2 eV either way. Silica's is 9.9 eV against a measured 8.9 (Afanas'ev and Stesmans, 2000)."], "this_stack": {"electron_barrier_ev": 2.388, "hole_barrier_ev": 1.706, "r2scan_gap_at_one_k_point_ev": 1.605}, "mean_of_all_stacks": {"electron_barrier_ev": 2.198, "hole_barrier_ev": 1.894, "percent_with_a_gap": 100.0}, "partly_crystallised": false, "strongest_bragg_peak_of_the_cations": 0.23, "mean_atom_of_the_channel_faces": {"bonds_to_insulator_anions": 2.25, "bonds_to_insulator_cations": 0.125, "bonds_along_the_face": 0.0, "share_with_under_four_bonds": 0.0}, "largest_force_left_ev_angstrom": 0.227, "quench_ps": 13.8, "structure_from_learned_potential": {"lattice_angstrom": [[11.81, 0.0, 0.0], [0.0, 11.81, 0.0], [0.0, 0.0, 33.575]], "sites_fractional": [["In", 0.9917, 0.0113, 0.435], ["In", 0.2585, 0.2237, 0.4405], ["In", 0.0291, 0.5239, 0.4377], ["In", 0.2447, 0.7489, 0.4339], ["In", 0.5329, 0.9845, 0.442], ["In", 0.7351, 0.2384, 0.4394], ["In", 0.4705, 0.4639, 0.4553], ["In", 0.7919, 0.7659, 0.4425], ["P", 0.1349, 0.3673, 0.3996], ["P", 0.3871, 0.1016, 0.3983], ["P", 0.1209, 0.8816, 0.3949], ["P", 0.3837, 0.6162, 0.4001], ["P", 0.6186, 0.3813, 0.4002], ["P", 0.87, 0.135, 0.392], ["P", 0.6414, 0.8598, 0.3954], ["P", 0.8851, 0.625, 0.3954], ["In", 0.0048, 0.2563, 0.3515], ["In", 0.2524, 1.0, 0.351], ["In", 0.0013, 0.7523, 0.3502], ["In", 0.2556, 0.5019, 0.3532], ["In", 0.5008, 0.2488, 0.354], ["In", 0.7488, 0.9984, 0.3508], ["In", 0.4997, 0.7447, 0.3532], ["In", 0.7477, 0.4988, 0.3533], ["P", 0.125, 0.125, 0.3078], ["P", 0.375, 0.375, 0.3078], ["P", 0.125, 0.625, 0.3078], ["P", 0.375, 0.875, 0.3078], ["P", 0.625, 0.125, 0.3078], ["P", 0.875, 0.375, 0.3078], ["P", 0.625, 0.625, 0.3078], ["P", 0.875, 0.875, 0.3078], ["In", 0.0, 0.0, 0.2638], ["In", 0.25, 0.25, 0.2638], ["In", 0.0, 0.5, 0.2638], ["In", 0.25, 0.75, 0.2638], ["In", 0.5, 0.0, 0.2638], ["In", 0.75, 0.25, 0.2638], ["In", 0.5, 0.5, 0.2638], ["In", 0.75, 0.75, 0.2638], ["P", 0.125, 0.375, 0.2198], ["P", 0.375, 0.125, 0.2198], ["P", 0.125, 0.875, 0.2198], ["P", 0.375, 0.625, 0.2198], ["P", 0.625, 0.375, 0.2198], ["P", 0.875, 0.125, 0.2198], ["P", 0.625, 0.875, 0.2198], ["P", 0.875, 0.625, 0.2198], ["In", 0.0, 0.25, 0.1759], ["In", 0.25, 0.0, 0.1759], ["In", 0.0, 0.75, 0.1759], ["In", 0.25, 0.5, 0.1759], ["In", 0.5, 0.25, 0.1759], ["In", 0.75, 0.0, 0.1759], ["In", 0.5, 0.75, 0.1759], ["In", 0.75, 0.5, 0.1759], ["P", 0.125, 0.125, 0.1319], ["P", 0.375, 0.375, 0.1319], ["P", 0.125, 0.625, 0.1319], ["P", 0.375, 0.875, 0.1319], ["P", 0.625, 0.125, 0.1319], ["P", 0.875, 0.375, 0.1319], ["P", 0.625, 0.625, 0.1319], ["P", 0.875, 0.875, 0.1319], ["In", 0.0002, 0.0003, 0.0878], ["In", 0.2534, 0.2505, 0.0874], ["In", 0.0073, 0.4962, 0.087], ["In", 0.252, 0.748, 0.0871], ["In", 0.4975, 0.0027, 0.0861], ["In", 0.7475, 0.2555, 0.087], ["In", 0.5033, 0.499, 0.0852], ["In", 0.7441, 0.7537, 0.0886], ["P", 0.1442, 0.383, 0.0393], ["P", 0.3809, 0.1361, 0.0416], ["P", 0.1269, 0.8754, 0.0426], ["P", 0.3831, 0.6344, 0.0413], ["P", 0.63, 0.3756, 0.0391], ["P", 0.8811, 0.1337, 0.044], ["P", 0.6202, 0.8723, 0.0418], ["P", 0.8781, 0.6306, 0.0479], ["In", 0.0328, 0.2322, 0.0026], ["In", 0.2563, 0.0048, 0.0012], ["In", 0.9763, 0.7732, 0.0036], ["In", 0.2903, 0.4988, 0.9928], ["In", 0.5038, 0.257, 0.9891], ["In", 0.7439, 0.0117, 0.0047], ["In", 0.5061, 0.7486, 0.9904], ["In", 0.7548, 0.5186, 0.0012], ["O", 0.4566, 0.6903, 0.93], ["Dy", 0.9785, 0.5742, 0.5522], ["O", 0.224, 0.578, 0.7355], ["O", 0.7309, 0.3034, 0.7387], ["Dy", 0.1367, 0.92, 0.7674], ["Dy", 0.4654, 0.4591, 0.8162], ["O", 0.3943, 0.3058, 0.4673], ["O", 0.177, 0.6642, 0.6411], ["O", 0.882, 0.3899, 0.8652], ["Mg", 0.1212, 0.0517, 0.5212], ["O", 0.0855, 0.7396, 0.7962], ["Dy", 0.9893, 0.113, 0.8428], ["O", 0.96, 0.0277, 0.5383], ["O", 0.7412, 0.4508, 0.6632], ["O", 0.6245, 0.3774, 0.5932], ["Dy", 0.6435, 0.778, 0.531], ["O", 0.4635, 0.6641, 0.8252], ["Dy", 0.504, 0.0215, 0.933], ["Dy", 0.2441, 0.6498, 0.5209], ["Dy", 0.822, 0.3086, 0.918], ["O", 0.2886, 0.8143, 0.4884], ["Dy", 0.5358, 0.7817, 0.8726], ["O", 0.7907, 0.7141, 0.8017], ["O", 0.847, 0.0551, 0.8041], ["Dy", 0.2394, 0.4928, 0.6153], ["O", 0.453, 0.695, 0.6763], ["Dy", 0.9361, 0.1762, 0.7512], ["O", 0.9548, 0.6079, 0.7014], ["O", 0.8911, 0.8739, 0.8889], ["O", 0.6224, 0.1968, 0.6673], ["Dy", 0.5533, 0.5184, 0.9273], ["Dy", 0.929, 0.7107, 0.7569], ["Mg", 0.9305, 0.8705, 0.5637], ["O", 0.1066, 0.208, 0.5501], ["O", 0.3078, 0.0377, 0.8034], ["O", 0.9788, 0.5989, 0.8693], ["Dy", 0.0476, 0.7753, 0.8613], ["Dy", 0.7259, 0.9297, 0.7758], ["O", 0.3175, 0.7491, 0.5717], ["O", 0.4703, 0.5477, 0.7521], ["O", 0.4419, 0.4306, 0.8804], ["O", 0.6831, 0.6502, 0.8877], ["O", 0.421, 0.3051, 0.5606], ["Mg", 0.7988, 0.5968, 0.6833], ["Dy", 0.7306, 0.007, 0.8725], ["Mg", 0.1356, 0.2619, 0.9163], ["O", 0.2877, 0.3152, 0.6289], ["O", 0.0448, 0.7489, 0.5543], ["O", 0.4232, 0.5234, 0.6108], ["Dy", 0.2829, 0.7638, 0.9254], ["O", 0.5681, 0.8258, 0.7503], ["Dy", 0.0658, 0.4696, 0.7271], ["O", 0.2658, 0.4902, 0.8193], ["O", 0.2668, 0.8757, 0.6568], ["O", 0.7273, 0.9421, 0.6508], ["O", 0.8379, 0.2209, 0.4919], ["O", 0.9735, 0.3026, 0.7055], ["O", 0.1647, 0.1217, 0.6344], ["Dy", 0.2785, 0.7256, 0.6958], ["Dy", 0.6084, 0.6662, 0.7804], ["O", 0.2119, 0.9817, 0.5635], ["Mg", 0.7625, 0.4898, 0.5009], ["O", 0.6431, 0.3557, 0.9225], ["Dy", 0.0206, 0.5224, 0.9297], ["Dy", 0.4404, 0.9627, 0.762], ["O", 0.86, 0.9206, 0.464], ["Dy", 0.6229, 0.8122, 0.687], ["O", 0.63, 0.8982, 0.8299], ["O", 0.906, 0.6009, 0.6113], ["O", 0.0442, 0.2553, 0.8051], ["O", 0.7513, 0.6625, 0.4915], ["Mg", 0.2727, 0.5098, 0.8809], ["O", 0.1035, 0.1343, 0.4682], ["O", 0.2993, 0.8289, 0.753], ["Mg", 0.7523, 0.2844, 0.5721], ["O", 0.6215, 0.1072, 0.9768], ["O", 0.9367, 0.5, 0.7791], ["Dy", 0.9978, 0.992, 0.9307], ["Dy", 0.3483, 0.0331, 0.6643], ["Dy", 0.7318, 0.5319, 0.604], ["O", 0.1315, 0.1262, 0.8861], ["Dy", 0.3764, 0.9118, 0.5341], ["O", 0.989, 0.9234, 0.618], ["O", 0.4209, 0.3124, 0.7761], ["O", 0.6626, 0.1393, 0.5558], ["O", 0.5934, 0.12, 0.885], ["Dy", 0.4685, 0.7069, 0.6098], ["O", 0.3933, 0.901, 0.8883], ["O", 0.1184, 0.0951, 0.9732], ["O", 0.8794, 0.118, 0.8978], ["O", 0.5253, 0.8687, 0.5787], ["O", 0.5995, 0.6291, 0.5672], ["Mg", 0.7655, 0.4504, 0.7628], ["O", 0.5174, 0.9594, 0.6715], ["Dy", 0.2466, 0.997, 0.8646], ["Dy", 0.7864, 0.7636, 0.93], ["O", 0.3747, 0.0955, 0.5211], ["O", 0.8467, 0.4737, 0.9513], ["O", 0.1031, 0.4482, 0.659], ["O", 0.2121, 0.3368, 0.7286], ["Mg", 0.3458, 0.4373, 0.7362], ["O", 0.6543, 0.6441, 0.9728], ["O", 0.791, 0.828, 0.7217], ["O", 0.6467, 0.8904, 0.9171], ["Dy", 0.2841, 0.1777, 0.5775], ["O", 0.9507, 0.4606, 0.4887], ["Dy", 0.7809, 0.0418, 0.5135], ["O", 0.8422, 0.0887, 0.7029], ["Mg", 0.0276, 0.596, 0.6497], ["O", 0.6072, 0.4106, 0.4978], ["Dy", 0.486, 0.3009, 0.6295], ["O", 0.1052, 0.0977, 0.7449], ["O", 0.4352, 0.1156, 0.6138], ["O", 0.1399, 0.4083, 0.8894], ["O", 0.3959, 0.555, 0.5036], ["O", 0.666, 0.6622, 0.6504], ["O", 0.9652, 0.6971, 0.9487], ["O", 0.662, 0.492, 0.8091], ["O", 0.7682, 0.8914, 0.5521], ["O", 0.0216, 0.8528, 0.724], ["O", 0.2286, 0.6913, 0.8667], ["O", 0.7039, 0.5832, 0.7308], ["Dy", 0.8008, 0.28, 0.6727], ["Mg", 0.6711, 0.0546, 0.6919], ["Dy", 0.1636, 0.8305, 0.6039], ["Dy", 0.557, 0.5364, 0.6921], ["O", 0.8663, 0.2212, 0.6115], ["O", 0.8227, 0.4421, 0.5532], ["Dy", 0.9025, 0.9252, 0.6796], ["O", 0.0895, 0.9545, 0.8309], ["O", 0.1408, 0.8843, 0.9099], ["O", 0.8708, 0.9063, 0.9748], ["Dy", 0.0418, 0.4264, 0.8332], ["Dy", 0.256, 0.1959, 0.7695], ["Mg", 0.5185, 0.268, 0.8987], ["Dy", 0.1476, 0.2717, 0.6722], ["Dy", 0.605, 0.0151, 0.607], ["O", 0.3695, 0.108, 0.7249], ["O", 0.4676, 0.3745, 0.6922], ["Dy", 0.2701, 0.664, 0.7996], ["O", 0.1509, 0.5178, 0.5587], ["O", 0.6322, 0.1161, 0.4676], ["O", 0.4206, 0.188, 0.9379], ["Dy", 0.0061, 0.1062, 0.5978], ["O", 0.5401, 0.8933, 0.4944], ["O", 0.0045, 0.3076, 0.9476], ["O", 0.4385, 0.4263, 0.9714], ["Dy", 0.4991, 0.4721, 0.5507], ["Dy", 0.0018, 0.2823, 0.5028], ["O", 0.3717, 0.893, 0.9717], ["Dy", 0.5102, 0.2111, 0.5134], ["O", 0.6081, 0.0592, 0.7478], ["Dy", 0.7992, 0.5662, 0.8467], ["Dy", 0.5521, 0.2418, 0.7333], ["O", 0.2136, 0.5789, 0.9438], ["O", 0.1418, 0.6306, 0.4648]]}, "structure_after_r2scan": {"lattice_angstrom": [[11.81, 0.0, 0.0], [0.0, 11.81, 0.0], [0.0, 0.0, 33.575]], "sites_fractional": [["In", 0.9822, 0.0105, 0.4358], ["In", 0.2483, 0.2191, 0.4424], ["In", 0.0177, 0.5212, 0.4385], ["In", 0.2335, 0.7465, 0.4346], ["In", 0.5226, 0.9855, 0.4422], ["In", 0.7259, 0.2369, 0.4381], ["In", 0.4584, 0.4654, 0.4562], ["In", 0.7856, 0.7659, 0.445], ["P", 0.1285, 0.3657, 0.401], ["P", 0.3798, 0.1028, 0.3989], ["P", 0.114, 0.8822, 0.3956], ["P", 0.3773, 0.6168, 0.401], ["P", 0.6116, 0.3836, 0.4008], ["P", 0.864, 0.1337, 0.3919], ["P", 0.6361, 0.8594, 0.3971], ["P", 0.8774, 0.6269, 0.3963], ["In", 0.0023, 0.2539, 0.3518], ["In", 0.2489, 0.9975, 0.3512], ["In", 0.998, 0.7497, 0.3506], ["In", 0.2517, 0.4987, 0.354], ["In", 0.4981, 0.2475, 0.3543], ["In", 0.7454, 0.9944, 0.3511], ["In", 0.4974, 0.743, 0.3537], ["In", 0.7447, 0.4967, 0.3534], ["P", 0.125, 0.125, 0.3078], ["P", 0.375, 0.375, 0.3078], ["P", 0.125, 0.625, 0.3078], ["P", 0.375, 0.875, 0.3078], ["P", 0.625, 0.125, 0.3078], ["P", 0.875, 0.375, 0.3078], ["P", 0.625, 0.625, 0.3078], ["P", 0.875, 0.875, 0.3078], ["In", 0.0, 0.0, 0.2638], ["In", 0.25, 0.25, 0.2638], ["In", 0.0, 0.5, 0.2638], ["In", 0.25, 0.75, 0.2638], ["In", 0.5, 0.0, 0.2638], ["In", 0.75, 0.25, 0.2638], ["In", 0.5, 0.5, 0.2638], ["In", 0.75, 0.75, 0.2638], ["P", 0.125, 0.375, 0.2198], ["P", 0.375, 0.125, 0.2198], ["P", 0.125, 0.875, 0.2198], ["P", 0.375, 0.625, 0.2198], ["P", 0.625, 0.375, 0.2198], ["P", 0.875, 0.125, 0.2198], ["P", 0.625, 0.875, 0.2198], ["P", 0.875, 0.625, 0.2198], ["In", 0.0, 0.25, 0.1759], ["In", 0.25, 0.0, 0.1759], ["In", 0.0, 0.75, 0.1759], ["In", 0.25, 0.5, 0.1759], ["In", 0.5, 0.25, 0.1759], ["In", 0.75, 0.0, 0.1759], ["In", 0.5, 0.75, 0.1759], ["In", 0.75, 0.5, 0.1759], ["P", 0.125, 0.125, 0.1319], ["P", 0.375, 0.375, 0.1319], ["P", 0.125, 0.625, 0.1319], ["P", 0.375, 0.875, 0.1319], ["P", 0.625, 0.125, 0.1319], ["P", 0.875, 0.375, 0.1319], ["P", 0.625, 0.625, 0.1319], ["P", 0.875, 0.875, 0.1319], ["In", 0.9986, 0.0024, 0.0875], ["In", 0.2532, 0.2514, 0.086], ["In", 0.0058, 0.4967, 0.0867], ["In", 0.2485, 0.7517, 0.0866], ["In", 0.4926, 0.0066, 0.0853], ["In", 0.7455, 0.2572, 0.0871], ["In", 0.4979, 0.5022, 0.0851], ["In", 0.7425, 0.7549, 0.0887], ["P", 0.1406, 0.3856, 0.0383], ["P", 0.3837, 0.1436, 0.0398], ["P", 0.1252, 0.8805, 0.0417], ["P", 0.3778, 0.6374, 0.0412], ["P", 0.6251, 0.3789, 0.0408], ["P", 0.879, 0.1363, 0.044], ["P", 0.6155, 0.8726, 0.0428], ["P", 0.8768, 0.6327, 0.0485], ["In", 0.0295, 0.2343, 0.001], ["In", 0.2534, 0.0144, 0.0001], ["In", 0.971, 0.7771, 0.004], ["In", 0.2814, 0.5062, 0.9912], ["In", 0.5153, 0.27, 0.9843], ["In", 0.7387, 0.0131, 0.0065], ["In", 0.4998, 0.7528, 0.9905], ["In", 0.7457, 0.5241, 0.0033], ["O", 0.4481, 0.6942, 0.9312], ["Dy", 0.9544, 0.5851, 0.5501], ["O", 0.1957, 0.5795, 0.737], ["O", 0.7253, 0.3082, 0.7423], ["Dy", 0.1188, 0.9231, 0.7698], ["Dy", 0.4496, 0.4662, 0.8188], ["O", 0.3798, 0.309, 0.4685], ["O", 0.1499, 0.6626, 0.64], ["O", 0.8529, 0.4077, 0.87], ["Mg", 0.0999, 0.0544, 0.5233], ["O", 0.0696, 0.7443, 0.7967], ["Dy", 0.9844, 0.1129, 0.8385], ["O", 0.9393, 0.0334, 0.5405], ["O", 0.7453, 0.4606, 0.6645], ["O", 0.6066, 0.3818, 0.5979], ["Dy", 0.623, 0.7816, 0.5317], ["O", 0.4507, 0.671, 0.8274], ["Dy", 0.5013, 0.0261, 0.9335], ["Dy", 0.2314, 0.6458, 0.521], ["Dy", 0.8095, 0.3083, 0.9205], ["O", 0.2725, 0.8115, 0.4895], ["Dy", 0.5267, 0.789, 0.8735], ["O", 0.7706, 0.7221, 0.8], ["O", 0.821, 0.0549, 0.8085], ["Dy", 0.213, 0.4928, 0.6146], ["O", 0.4222, 0.7008, 0.6758], ["Dy", 0.8943, 0.1863, 0.7554], ["O", 0.9344, 0.6109, 0.7023], ["O", 0.8806, 0.8768, 0.8905], ["O", 0.602, 0.2124, 0.6728], ["Dy", 0.5466, 0.5225, 0.9283], ["Dy", 0.9141, 0.7151, 0.7578], ["Mg", 0.9012, 0.8801, 0.5662], ["O", 0.0895, 0.2112, 0.5516], ["O", 0.2932, 0.0325, 0.8009], ["O", 0.9578, 0.6083, 0.8698], ["Dy", 0.0368, 0.7812, 0.8626], ["Dy", 0.7032, 0.9397, 0.7754], ["O", 0.2929, 0.7524, 0.5716], ["O", 0.4388, 0.5617, 0.7538], ["O", 0.4642, 0.423, 0.8803], ["O", 0.6693, 0.657, 0.8895], ["O", 0.4087, 0.3034, 0.5619], ["Mg", 0.772, 0.6149, 0.6877], ["Dy", 0.7298, 0.009, 0.8713], ["Mg", 0.1192, 0.271, 0.9117], ["O", 0.2702, 0.3162, 0.6293], ["O", 0.0129, 0.7602, 0.5544], ["O", 0.3943, 0.5273, 0.609], ["Dy", 0.2758, 0.7758, 0.926], ["O", 0.5525, 0.8348, 0.7507], ["Dy", 0.0398, 0.4683, 0.7281], ["O", 0.2616, 0.501, 0.8222], ["O", 0.2346, 0.8748, 0.6561], ["O", 0.6849, 0.952, 0.6516], ["O", 0.8287, 0.2225, 0.4905], ["O", 0.9557, 0.2932, 0.7052], ["O", 0.146, 0.1243, 0.6354], ["Dy", 0.2479, 0.7263, 0.6953], ["Dy", 0.5874, 0.6749, 0.7814], ["O", 0.194, 0.9846, 0.5648], ["Mg", 0.7461, 0.4902, 0.5015], ["O", 0.6293, 0.3464, 0.9355], ["Dy", 0.9982, 0.5275, 0.9293], ["Dy", 0.4157, 0.9664, 0.7526], ["O", 0.8499, 0.9231, 0.4663], ["Dy", 0.5921, 0.8167, 0.6866], ["O", 0.6242, 0.8994, 0.8311], ["O", 0.8868, 0.6111, 0.6094], ["O", 0.9804, 0.2747, 0.8073], ["O", 0.743, 0.668, 0.4956], ["Mg", 0.2348, 0.5357, 0.8808], ["O", 0.0907, 0.1354, 0.47], ["O", 0.2766, 0.8269, 0.7513], ["Mg", 0.7332, 0.2918, 0.5737], ["O", 0.6197, 0.1077, 0.9774], ["O", 0.9115, 0.5128, 0.7796], ["Dy", 0.9832, 0.9924, 0.9317], ["Dy", 0.3154, 0.033, 0.6616], ["Dy", 0.7151, 0.5382, 0.6064], ["O", 0.1391, 0.1491, 0.8754], ["Dy", 0.3546, 0.9134, 0.5344], ["O", 0.961, 0.9311, 0.6198], ["O", 0.4027, 0.3178, 0.7775], ["O", 0.6476, 0.1486, 0.5537], ["O", 0.5959, 0.1252, 0.886], ["Dy", 0.444, 0.7064, 0.6094], ["O", 0.3849, 0.9064, 0.8896], ["O", 0.1128, 0.0992, 0.9708], ["O", 0.8816, 0.1215, 0.8969], ["O", 0.5019, 0.8687, 0.5786], ["O", 0.5792, 0.6335, 0.5681], ["Mg", 0.7468, 0.4607, 0.7642], ["O", 0.4729, 0.9633, 0.6868], ["Dy", 0.239, 0.0014, 0.8633], ["Dy", 0.7745, 0.7668, 0.9317], ["O", 0.3565, 0.0991, 0.5209], ["O", 0.8324, 0.475, 0.9531], ["O", 0.083, 0.4465, 0.6606], ["O", 0.186, 0.3401, 0.7333], ["Mg", 0.3194, 0.4414, 0.7408], ["O", 0.6501, 0.6511, 0.974], ["O", 0.7675, 0.8061, 0.7152], ["O", 0.6399, 0.8942, 0.9182], ["Dy", 0.2694, 0.1803, 0.5775], ["O", 0.9323, 0.4628, 0.489], ["Dy", 0.7663, 0.0501, 0.5118], ["O", 0.804, 0.0744, 0.711], ["Mg", 0.0007, 0.5927, 0.6498], ["O", 0.5912, 0.4118, 0.4993], ["Dy", 0.4668, 0.3001, 0.6323], ["O", 0.0668, 0.1039, 0.7649], ["O", 0.4235, 0.1121, 0.6143], ["O", 0.1147, 0.4215, 0.8878], ["O", 0.3819, 0.5534, 0.5051], ["O", 0.6332, 0.6627, 0.651], ["O", 0.9555, 0.7015, 0.9493], ["O", 0.6439, 0.5012, 0.8094], ["O", 0.7352, 0.9088, 0.5558], ["O", 0.9923, 0.8672, 0.727], ["O", 0.214, 0.7041, 0.8667], ["O", 0.6704, 0.581, 0.7316], ["Dy", 0.7834, 0.2885, 0.6735], ["Mg", 0.6323, 0.062, 0.6931], ["Dy", 0.1368, 0.8291, 0.6027], ["Dy", 0.5224, 0.5468, 0.6945], ["O", 0.8425, 0.2215, 0.6135], ["O", 0.801, 0.4465, 0.5544], ["Dy", 0.872, 0.9259, 0.6813], ["O", 0.0799, 0.9505, 0.8335], ["O", 0.1319, 0.8949, 0.9113], ["O", 0.8634, 0.9082, 0.976], ["Dy", 0.0043, 0.4356, 0.8344], ["Dy", 0.2374, 0.1951, 0.772], ["Mg", 0.5179, 0.2692, 0.8984], ["Dy", 0.1366, 0.2732, 0.675], ["Dy", 0.596, 0.0156, 0.5989], ["O", 0.306, 0.1106, 0.7207], ["O", 0.4461, 0.3808, 0.6942], ["Dy", 0.2579, 0.6706, 0.798], ["O", 0.1257, 0.524, 0.5583], ["O", 0.6207, 0.1185, 0.4675], ["O", 0.4194, 0.1916, 0.9379], ["Dy", 0.987, 0.1122, 0.5999], ["O", 0.5211, 0.8975, 0.4954], ["O", 0.992, 0.31, 0.9466], ["O", 0.4318, 0.4378, 0.972], ["Dy", 0.4844, 0.472, 0.5528], ["Dy", 0.9909, 0.2861, 0.5026], ["O", 0.3679, 0.8991, 0.972], ["Dy", 0.4946, 0.2144, 0.5124], ["O", 0.5787, 0.0751, 0.7508], ["Dy", 0.7786, 0.5807, 0.8463], ["Dy", 0.5442, 0.2588, 0.7372], ["O", 0.2035, 0.5858, 0.9418], ["O", 0.1293, 0.6292, 0.4654]]}, "definitions": "The barrier for holes is the channel's valence edge less the insulator's, and that for electrons is the insulator's conduction edge less the channel's. By our own rule, the glass's valence edge passes over one filled level for every 20 anions, which in oxides usually puts it 0.2 to 0.7 eV under the highest, and with nitrogen can put it further. Its conduction edge passes over up to as many empty levels that are spread over fewer than ten atoms.", "run_times": ["r²SCAN and HSE06 on the channel's crystal in our DFT code (8 atoms): 28 s on 16 vCPUs (AMD EPYC).", "melt, quench and vibrations of the glass with PET-MAD, 6 runs (96 atoms): 2,315 to 2,962 s each on 4 vCPUs (AMD EPYC).", "r²SCAN relaxation of the glass in our DFT code, 6 runs (96 atoms): 80 to 726 s each on 16 vCPUs (AMD EPYC, Intel Xeon).", "levels of the glass in our DFT code, once with HSE06 and twice with dielectric-dependent PBE0, 6 runs (96 atoms): 178 to 301 s each on 16 vCPUs (AMD EPYC, Intel Xeon).", "melt and quench of the insulator on the channel with PET-MAD, 10 runs (244 atoms): 719 to 1,445 s each on 16 vCPUs (AMD EPYC, Intel Xeon).", "r²SCAN relaxation of the stack in our DFT code, 10 runs (244 atoms): 234 to 783 s each on 16 vCPUs (AMD EPYC, Intel Xeon)."]}